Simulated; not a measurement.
{"formula": "MnAuZn4", "space_group": "P6/mmm", "property": "altermagnetism and spin splitting", "method": {"name": "r²SCAN", "program": "dft", "known_error": "Its classing of a given order agreed with a second analysis for all 137 antiferromagnets in our tests, so it is as sure as the calculated order and structure."}, "notes": ["These values belong to the calculated collinear order, which may well not be the real one, and another order would have others.", "The values leave out spin–orbit coupling.", "The remaining notes are on the crystal's structure and ground state.", "r²SCAN can give a metal moments that are too large, or that the real one lacks, and can choose the wrong order."], "caution": "The crystal's structure or ground state is in some doubt; see the notes after the results.", "values": {"is_altermagnet": false, "largest_spin_moment_within_a_sphere_μB": 3.88}, "structure": {"cell": {"a": 4.325, "c": 5.419}, "sites": [["Mn", "1a", 0, 0, 0], ["Au", "1b", 0, 0, 0.5], ["Zn", "4h", "1/3", "2/3", 0.2431]], "relaxed_in": "r²SCAN", "starting_structure": "a calculated one from the Alexandria database"}, "ground_state": {"method": "r²SCAN", "program": "dft", "energy_above_hull_meV_per_atom": 36, "magnetic_order": "antiferromagnetic", "kind_of_order_is_decided_in_this_method": false}, "notes_on_the_results": {"notes": ["In the calculated order, spins are parallel out to 4.33 Å, and opposed in all of the Mn–Mn pairs at 5.42 Å and in all at 6.93 Å. The real crystal's pattern can be another.", "It isn't an altermagnet, since a translation takes one spin's atoms to the other's, which makes the two spins' bands the same at every k-point. None of the orders that were searched is one.", "The remaining notes are on the crystal's structure and ground state.", "The magnetic order is undecided, since the lowest states are too close to rank with confidence."]}}